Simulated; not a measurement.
{"material": "TaNi₂ on AlGaN₂(000-1)", "family": "contacts to nitride semiconductors", "design": {"semiconductor": "AlGaN2", "face": "(000-1)", "contact": "TaNi2"}, "name": "TaNi₂ on AlGaN₂(000-1)", "semiconductor": "AlGaN2", "semiconductor_face": "(000-1)", "contact": "TaNi2", "contact_structure": "relaxed from COD 1522278", "contact_space_group": "I4/mmm", "spin": "none, so any magnetic order is left out", "terminating_element": null, "segregated_element": null, "method": "Periodic cells of alternating semiconductor and contact, each with two interfaces and its own orientation of the contact, which takes the strain. The learned potential PET-MAD chose each cell's endings and arrangement. Our DFT code then relaxed all but the semiconductor's middle in r²SCAN (PAW, 480 eV). A barrier joins r²SCAN's Fermi level to the bulk's HSE06 band edges through the electrostatic potential in that middle, with spin–orbit coupling in the valence edge. It is the named face's, and the interface energy is the mean of that face's and the opposite one's. The interface energy is against the bulk semiconductor and the strained contact, whose strain energy is the learned potential's, at the chemical potentials given, which are in the middle of any range that is left free, and against the pure element for any added atoms. That with no reservoir has each cell at the potentials that favour it least, of those that the two crystals allow with the difference between the two mixed elements held as given. A relaxation has settled once its forces are under 0.12 eV/Å and the next step promises under 0.03 eV, or once they are under 0.35 eV/Å and two steps have gained under 0.03 eV.", "check_against_measurements": {"summary": "This method failed its comparison with measurements on such contacts. Against published electron barriers of 13 contacts on GaN and AlN, it was 1.16 eV off (root mean square), though studies of n-type and p-type layers differ by more than that among themselves. Within one study, the difference between two contacts was 1.00 eV off, which is worse than the 0.42 eV of predicting none. AlGaN₂, BN, most compounds and interface energies are unchecked. That comparison came before the search was made to favour stoichiometric faces, and a rerun of most of its cases was still worse than predicting none. The calculated gaps of GaN and AlN are 3.15 and 5.61 eV, against a measured 3.43 (Liu et al., MRS Proceedings) and 6.02 (Physical Review B 82, 075208, 2010). So these values are this method's, and aren't known to be a real contact's.", "properties": {}}, "notes": ["across this face the ordered alloy is a stack of pure planes, and each face is tried with only three of its four endings, so which parent compound's layer the contact meets, and a surplus of up to a plane, needn't be a preference", "on this polar face the barrier is rough, as the potential's slope in the semiconductor's middle is followed in a straight line to the face", "every interface is clean and at 0 K; the search lets the outer 3 to 4 Å of each crystal mix, which for a reactive metal can take up most or all of the contact, as that may be only 11 Å thick", "the search is short and can miss the lowest arrangement, and the barriers have no image lowering or band bending", "the k-mesh is shifted to leave out the zone's centre, so states at a band's very edge aren't sampled; a negative barrier means that the Fermi level lies in the band, and its size is rough", "VASP supplied the band edges' small steps from the k-mesh to the true extrema, and the spin–orbit shift", "the two mixed elements' chemical potentials differ as the energies of formation of AlN and GaN do, or as nearly as the contact allows", "in choosing the cells, any more or less N than a stoichiometric face has was priced at whichever end of the semiconductor's range of chemical potentials favours it least", "AlGaN₂ is an ordered crystal, which stands for the alloy with equal parts", "the search could add or remove outer atoms, so the element that meets the contact needn't be the one that usually ends this face"], "caution": "Some of these results are doubtful; see the notes after them.", "electron_barrier_eV": 1.46, "hole_barrier_eV": 2.72, "hse06_band_gap_eV": 4.18, "interface_energy_J_per_m2": 1.13, "interface_energy_with_no_reservoir_J_per_m2": 1.92, "values_are": "means over the cells", "cells_without_a_result": 0, "barrier_standard_error_eV": 0.19, "barrier_standard_error_is": "from the 0.27 eV by which such a contact's cells usually scatter", "chemical_potentials_against_the_elements_eV": {"Al": -2.6, "Ga": -0.65, "N": -0.65, "Ta": -0.48, "Ni": -0.24}, "cells": [{"contact_face": "(101)", "contact_strains_percent": [6.8, -3.2], "area_angstrom2": 68.5, "formula": "Al32Ga33N73Ni43Ta25", "electron_barrier_eV": 1.44, "hole_barrier_eV": 2.75, "interface_energy_J_per_m2": 0.99, "rough_electron_barrier_at_the_opposite_face_eV": 1.83, "k_mesh": [4, 4, 1], "largest_force_eV_per_angstrom": 0.061, "relaxation_settled": true, "thickest_mixed_layer_angstrom": 1.0, "contact_atoms": 68, "contact_atoms_over_3.6_angstrom_from_the_semiconductors": 38, "structure_from_the_learned_potential": {"lattice_angstrom": [[6.291, 0.0, 0.0], [0.0, 10.896, 0.0], [-0.099, -4.857, 35.196]], "species": ["Ta", "Ta", "Ta", "Ta", "Ta", "Ni", "Ni", "Ni", "Ni", "Ni", "Ni", "Ni", "Ni", "Ni", "Ni", "N", "Ta", "Ta", "Ta", "Ta", "Ta", "N", "N", "N", "Ga", "N", "N", "N", "N", "Ga", "Ga", "Ga", "Ga", "Ga", "Ga", "Ga", "Ga", "N", "N", "N", "N", "N", "N", "N", "N", "Al", "Al", "Al", "Al", "Al", "Al", "Al", "Al", "N", "N", "N", "N", "N", "N", "N", "N", "Ga", "Ga", "Ga", "Ga", "Ga", "Ga", "Ga", "Ga", "N", "N", "N", "N", "N", "N", "N", "N", "Al", "Al", "Al", "Al", "Al", "Al", "Al", "Al", "N", "N", "N", "N", "N", "N", "N", "N", "Ga", "Ga", "Ga", "Ga", "Ga", "Ga", "Ga", "Ga", "N", "N", "N", "N", "N", "N", "N", "N", "Al", "Al", "Al", "Al", "Al", "Al", "Al", "Al", "N", "N", "N", "N", "N", "N", "N", "N", "Ga", "Ga", "Ga", "Ga", "Ga", "Ga", "Ga", "Ga", "N", "N", "N", "N", "N", "N", "N", "N", "Al", "Al", "Al", "Al", "Al", "Al", "Al", "Al", "N", "N", "N", "N", "N", "N", "N", "N", "Ni", "Ni", "Ni", "Ta", "Ta", "Ta", "Ta", "Ta", "N", "Ni", "Ni", "Ni", "Ni", "Ni", "Ni", "Ni", "Ni", "Ni", "Ni", "Ta", "Ta", "Ta", "Ta", "Ta", "Ni", "Ni", "Ni", "Ni", "Ni", "Ni", "Ni", "Ni", "Ni", "Ni", "Ta", "Ta", "Ta", "Ta", "Ta", "Ni", "Ni", "Ni", "Ni", "Ni", "Ni", "Ni", "Ni", "Ni", "Ni"], "cartesian_positions_angstrom": [[4.661, 5.947, -14.196], [3.469, 1.44, -13.999], [1.029, 3.53, -13.848], [5.947, 10.329, -13.928], [2.253, 7.763, -13.8], [4.88, 3.687, -13.35], [6.058, 7.921, -13.385], [2.606, 5.248, -13.011], [1.231, 1.141, -13.0], [4.0, 9.644, -12.68], [0.192, 5.609, -12.634], [2.995, 2.884, -12.006], [1.601, 9.738, -12.378], [5.222, 1.58, -12.349], [4.156, 7.081, -11.993], [2.38, 8.054, -11.791], [0.552, 7.542, -10.948], [3.111, 0.618, -10.991], [4.692, 4.72, -10.858], [1.455, 4.578, -10.681], [0.054, 10.807, -10.686], [4.74, 0.797, -9.91], [3.147, 3.772, -10.007], [4.781, 6.551, -10.07], [3.931, 8.691, -10.27], [6.196, 9.046, -9.812], [6.146, 3.835, -9.875], [1.506, 6.3, -9.792], [1.576, 0.705, -9.787], [4.718, 6.384, -8.032], [6.261, 3.639, -7.932], [3.16, 9.076, -7.925], [1.574, 6.352, -7.862], [-0.005, 9.065, -7.844], [1.574, 0.897, -7.862], [4.72, 0.9, -7.932], [3.144, 3.616, -7.991], [4.7, 2.712, -7.313], [1.561, 2.734, -7.317], [-0.01, 10.892, -7.25], [6.258, 5.46, -7.285], [3.173, 5.437, -7.318], [1.588, 8.178, -7.264], [3.157, 10.89, -7.263], [4.722, 8.146, -7.243], [6.277, 5.45, -5.385], [1.582, 8.17, -5.358], [-0.001, -0.0, -5.356], [1.572, 2.732, -5.39], [3.159, 5.443, -5.398], [4.718, 8.155, -5.354], [3.153, 10.89, -5.362], [4.709, 2.722, -5.391], [4.714, 6.346, -4.802], [0.002, 9.075, -4.809], [4.718, 0.909, -4.813], [-0.007, 3.627, -4.829], [1.574, 6.345, -4.831], [3.15, 9.076, -4.804], [1.577, 0.912, -4.821], [3.142, 3.631, -4.827], [4.718, 6.356, -2.846], [0.0, 9.08, -2.846], [4.718, 0.908, -2.846], [0.0, 3.632, -2.846], [1.573, 6.356, -2.846], [3.145, 9.08, -2.846], [1.573, 0.908, -2.846], [3.145, 3.632, -2.846], [6.291, 5.448, -2.178], [1.573, 8.172, -2.178], [0.0, 0.0, -2.178], [1.573, 2.724, -2.178], [3.145, 5.448, -2.178], [4.718, 8.172, -2.178], [3.145, 10.896, -2.178], [4.718, 2.724, -2.178], [6.291, 5.448, -0.286], [1.573, 8.172, -0.286], [0.0, 0.0, -0.286], [1.573, 2.724, -0.286], [3.145, 5.448, -0.286], [4.718, 8.172, -0.286], [3.145, 10.896, -0.286], [4.718, 2.724, -0.286], [4.718, 6.356, 0.286], [0.0, 9.08, 0.286], [4.718, 0.908, 0.286], [0.0, 3.632, 0.286], [1.573, 6.356, 0.286], [3.145, 9.08, 0.286], [1.573, 0.908, 0.286], [3.145, 3.632, 0.286], [4.718, 6.356, 2.252], [0.0, 9.08, 2.252], [4.718, 0.908, 2.252], [0.0, 3.632, 2.252], [1.573, 6.356, 2.252], [3.145, 9.08, 2.252], [1.573, 0.908, 2.252], [3.145, 3.632, 2.252], [6.291, 5.448, 2.919], [1.573, 8.172, 2.919], [0.0, 0.0, 2.919], [1.573, 2.724, 2.919], [3.145, 5.448, 2.919], [4.718, 8.172, 2.919], [3.145, 10.896, 2.919], [4.718, 2.724, 2.919], [6.286, 5.448, 4.8], [1.573, 8.175, 4.804], [0.005, 0.002, 4.8], [1.574, 2.725, 4.805], [3.14, 5.449, 4.808], [4.721, 8.171, 4.802], [3.157, 10.893, 4.808], [4.718, 2.724, 4.808], [4.715, 6.356, 5.396], [-0.001, 9.083, 5.394], [4.73, 0.905, 5.399], [-0.0, 3.636, 5.388], [1.559, 6.36, 5.392], [3.151, 9.072, 5.397], [1.58, 0.903, 5.385], [3.143, 3.634, 5.392], [1.6, 0.896, 7.329], [6.291, 9.092, 7.336], [1.53, 6.371, 7.339], [6.281, 3.632, 7.339], [4.707, 6.353, 7.346], [3.167, 9.068, 7.349], [3.132, 3.639, 7.344], [4.746, 0.91, 7.358], [3.104, 5.479, 7.997], [1.556, 2.707, 8.0], [4.709, 2.733, 8.007], [3.171, 10.883, 8.015], [1.564, 8.192, 8.02], [6.267, 5.441, 8.059], [0.042, 10.89, 8.054], [4.749, 8.16, 8.056], [3.029, 5.477, 9.859], [1.576, 8.249, 9.88], [1.589, 2.71, 9.87], [3.243, 10.845, 9.886], [4.692, 2.73, 9.891], [0.097, 0.056, 9.934], [4.739, 8.132, 9.936], [6.226, 5.429, 9.949], [3.113, 3.672, 10.336], [4.784, 0.911, 10.399], [3.178, 9.042, 10.444], [6.283, 3.587, 10.497], [1.459, 6.452, 10.516], [4.611, 6.292, 10.563], [1.716, 0.904, 10.561], [6.292, 9.13, 10.667], [2.703, 3.647, 12.17], [3.475, 8.23, 12.171], [4.849, 1.171, 12.277], [1.191, 7.038, 12.531], [0.181, 3.397, 12.553], [2.431, 1.21, 12.534], [4.225, 5.784, 12.607], [5.593, 9.724, 12.589], [6.261, 5.39, 12.749], [2.977, 9.916, 13.61], [4.312, 3.113, 13.795], [0.442, 0.782, 13.807], [1.803, 5.15, 13.847], [5.354, 7.599, 13.849], [3.021, 7.317, 14.426], [0.805, 9.244, 14.492], [1.937, 2.799, 14.506], [5.741, 5.113, 14.625], [4.413, 0.745, 14.633], [5.944, 2.589, 15.532], [2.156, 0.403, 15.548], [0.872, 6.962, 15.618], [3.442, 4.791, 15.542], [4.628, 9.219, 15.502], [1.111, 4.484, 16.452], [3.579, 2.361, 16.481], [2.364, 8.844, 16.505], [4.807, 6.75, 16.445], [6.14, 0.121, 16.44], [2.527, 6.416, 17.423], [5.089, 4.263, 17.413], [3.832, 10.787, 17.422], [6.314, 8.589, 17.419], [1.27, 2.052, 17.422], [5.292, 1.827, 18.324], [1.473, 10.463, 18.365], [0.257, 6.113, 18.418], [2.704, 3.994, 18.371], [4.025, 8.35, 18.357], [0.414, 3.677, 19.424], [2.956, 1.57, 19.16], [1.718, 7.975, 19.353], [4.215, 5.966, 19.221], [5.504, 10.21, 19.35], [2.042, 5.427, 20.404], [4.271, 3.624, 20.173], [3.114, 9.995, 20.097], [5.696, 7.824, 20.266], [0.725, 1.177, 20.202]]}, "structure_relaxed_in_r2scan": {"lattice_angstrom": [[6.291, 0.0, 0.0], [0.0, 10.896, 0.0], [-0.087, -4.78, 35.192]], "species": ["Ta", "Ta", "Ta", "Ta", "Ta", "Ni", "Ni", "Ni", "Ni", "Ni", "Ni", "Ni", "Ni", "Ni", "Ni", "N", "Ta", "Ta", "Ta", "Ta", "Ta", "N", "N", "N", "Ga", "N", "N", "N", "N", "Ga", "Ga", "Ga", "Ga", "Ga", "Ga", "Ga", "Ga", "N", "N", "N", "N", "N", "N", "N", "N", "Al", "Al", "Al", "Al", "Al", "Al", "Al", "Al", "N", "N", "N", "N", "N", "N", "N", "N", "Ga", "Ga", "Ga", "Ga", "Ga", "Ga", "Ga", "Ga", "N", "N", "N", "N", "N", "N", "N", "N", "Al", "Al", "Al", "Al", "Al", "Al", "Al", "Al", "N", "N", "N", "N", "N", "N", "N", "N", "Ga", "Ga", "Ga", "Ga", "Ga", "Ga", "Ga", "Ga", "N", "N", "N", "N", "N", "N", "N", "N", "Al", "Al", "Al", "Al", "Al", "Al", "Al", "Al", "N", "N", "N", "N", "N", "N", "N", "N", "Ga", "Ga", "Ga", "Ga", "Ga", "Ga", "Ga", "Ga", "N", "N", "N", "N", "N", "N", "N", "N", "Al", "Al", "Al", "Al", "Al", "Al", "Al", "Al", "N", "N", "N", "N", "N", "N", "N", "N", "Ni", "Ni", "Ni", "Ta", "Ta", "Ta", "Ta", "Ta", "N", "Ni", "Ni", "Ni", "Ni", "Ni", "Ni", "Ni", "Ni", "Ni", "Ni", "Ta", "Ta", "Ta", "Ta", "Ta", "Ni", "Ni", "Ni", "Ni", "Ni", "Ni", "Ni", "Ni", "Ni", "Ni", "Ta", "Ta", "Ta", "Ta", "Ta", "Ni", "Ni", "Ni", "Ni", "Ni", "Ni", "Ni", "Ni", "Ni", "Ni"], "cartesian_positions_angstrom": [[4.663, 5.984, -14.096], [3.521, 1.401, -14.036], [1.056, 3.508, -13.853], [6.0, 10.305, -13.97], [2.204, 7.74, -13.688], [4.93, 3.669, -13.386], [6.004, 7.968, -13.235], [2.644, 5.227, -13.016], [1.319, 1.117, -13.073], [3.984, 9.794, -12.716], [0.296, 5.612, -12.672], [3.011, 2.911, -12.154], [1.586, 9.761, -12.32], [5.299, 1.526, -12.481], [4.106, 7.072, -11.832], [2.255, 8.045, -11.71], [0.312, 7.502, -10.812], [3.074, 0.799, -10.972], [4.75, 4.637, -10.908], [1.527, 4.572, -10.67], [-0.019, 10.829, -10.687], [4.681, 0.794, -9.852], [3.204, 3.734, -10.006], [4.922, 6.444, -10.043], [3.462, 8.943, -10.425], [6.251, 9.107, -9.761], [6.208, 3.794, -9.91], [1.507, 6.271, -9.795], [1.503, 0.783, -9.81], [4.732, 6.383, -8.041], [6.272, 3.64, -7.963], [3.158, 9.066, -7.984], [1.574, 6.352, -7.882], [-0.001, 9.076, -7.834], [1.568, 0.898, -7.888], [4.703, 0.895, -7.917], [3.163, 3.626, -7.998], [4.712, 2.72, -7.304], [1.576, 2.741, -7.318], [-0.012, 10.906, -7.236], [6.266, 5.45, -7.275], [3.18, 5.443, -7.32], [1.589, 8.171, -7.253], [3.14, 10.88, -7.257], [4.715, 8.152, -7.254], [6.28, 5.449, -5.39], [1.584, 8.17, -5.366], [-0.005, 0.006, -5.355], [1.575, 2.735, -5.401], [3.161, 5.446, -5.409], [4.713, 8.159, -5.371], [3.145, 10.889, -5.372], [4.715, 2.727, -5.394], [4.717, 6.352, -4.797], [0.001, 9.078, -4.803], [4.713, 0.915, -4.803], [-0.001, 3.63, -4.816], [1.578, 6.347, -4.816], [3.15, 9.08, -4.793], [1.574, 0.918, -4.809], [3.147, 3.635, -4.818], [4.718, 6.356, -2.846], [0.0, 9.08, -2.846], [4.718, 0.908, -2.846], [0.0, 3.632, -2.846], [1.573, 6.356, -2.846], [3.145, 9.08, -2.846], [1.573, 0.908, -2.846], [3.145, 3.632, -2.846], [6.291, 5.448, -2.178], [1.573, 8.172, -2.178], [0.0, 0.0, -2.178], [1.573, 2.724, -2.178], [3.145, 5.448, -2.178], [4.718, 8.172, -2.178], [3.145, 10.896, -2.178], [4.718, 2.724, -2.178], [6.291, 5.448, -0.286], [1.573, 8.172, -0.286], [0.0, 0.0, -0.286], [1.573, 2.724, -0.286], [3.145, 5.448, -0.286], [4.718, 8.172, -0.286], [3.145, 10.896, -0.286], [4.718, 2.724, -0.286], [4.718, 6.356, 0.286], [0.0, 9.08, 0.286], [4.718, 0.908, 0.286], [0.0, 3.632, 0.286], [1.573, 6.356, 0.286], [3.145, 9.08, 0.286], [1.573, 0.908, 0.286], [3.145, 3.632, 0.286], [4.718, 6.356, 2.252], [0.0, 9.08, 2.252], [4.718, 0.908, 2.252], [0.0, 3.632, 2.252], [1.573, 6.356, 2.252], [3.145, 9.08, 2.252], [1.573, 0.908, 2.252], [3.145, 3.632, 2.252], [6.291, 5.448, 2.919], [1.573, 8.172, 2.919], [0.0, 0.0, 2.919], [1.573, 2.724, 2.919], [3.145, 5.448, 2.919], [4.718, 8.172, 2.919], [3.145, 10.896, 2.919], [4.718, 2.724, 2.919], [6.282, 5.44, 4.807], [1.57, 8.166, 4.811], [0.001, -0.004, 4.805], [1.57, 2.718, 4.811], [3.135, 5.442, 4.815], [4.716, 8.162, 4.808], [3.153, 10.886, 4.813], [4.713, 2.72, 4.814], [4.711, 6.348, 5.394], [-0.006, 9.076, 5.385], [4.725, 0.901, 5.393], [-0.004, 3.628, 5.384], [1.556, 6.353, 5.39], [3.148, 9.065, 5.394], [1.577, 0.896, 5.377], [3.138, 3.628, 5.391], [1.594, 0.879, 7.327], [6.282, 9.076, 7.335], [1.524, 6.354, 7.348], [6.276, 3.614, 7.343], [4.7, 6.333, 7.353], [3.161, 9.047, 7.355], [3.125, 3.621, 7.357], [4.738, 0.899, 7.358], [3.099, 5.458, 7.996], [1.549, 2.686, 7.99], [4.705, 2.718, 7.999], [3.165, 10.864, 7.991], [1.554, 8.178, 8.006], [6.262, 5.422, 8.046], [0.031, 10.877, 8.029], [4.745, 8.14, 8.044], [3.018, 5.452, 9.877], [1.563, 8.238, 9.881], [1.581, 2.687, 9.88], [3.239, 10.827, 9.875], [4.677, 2.715, 9.904], [0.074, 0.041, 9.92], [4.727, 8.106, 9.947], [6.219, 5.401, 9.952], [3.099, 3.645, 10.328], [4.767, 0.895, 10.385], [3.172, 9.023, 10.416], [6.282, 3.565, 10.488], [1.441, 6.44, 10.491], [4.613, 6.264, 10.542], [1.7, 0.866, 10.527], [6.274, 9.127, 10.645], [2.705, 3.55, 12.188], [3.361, 8.267, 12.175], [4.776, 1.182, 12.288], [1.188, 7.033, 12.513], [0.186, 3.362, 12.554], [2.326, 1.149, 12.499], [4.26, 5.861, 12.607], [5.581, 9.734, 12.564], [6.303, 5.358, 12.74], [3.058, 9.899, 13.707], [4.316, 3.195, 13.819], [0.392, 0.777, 13.831], [1.857, 5.163, 13.79], [5.379, 7.648, 13.828], [3.062, 7.36, 14.457], [0.863, 9.265, 14.402], [1.944, 2.791, 14.524], [5.788, 5.14, 14.623], [4.376, 0.839, 14.65], [5.964, 2.656, 15.544], [2.152, 0.469, 15.57], [0.916, 7.028, 15.599], [3.466, 4.868, 15.538], [4.696, 9.307, 15.524], [1.166, 4.53, 16.474], [3.59, 2.462, 16.472], [2.407, 8.925, 16.467], [4.869, 6.813, 16.417], [6.127, 0.205, 16.522], [2.58, 6.496, 17.389], [5.116, 4.335, 17.379], [3.812, 10.89, 17.432], [6.368, 8.658, 17.419], [1.294, 2.119, 17.443], [5.272, 1.914, 18.347], [1.495, 10.536, 18.397], [0.306, 6.166, 18.388], [2.733, 4.03, 18.408], [4.06, 8.419, 18.334], [0.41, 3.765, 19.433], [2.97, 1.621, 19.248], [1.787, 8.007, 19.348], [4.264, 5.991, 19.195], [5.519, 10.293, 19.342], [2.098, 5.452, 20.409], [4.262, 3.683, 20.256], [3.14, 10.053, 20.107], [5.752, 7.882, 20.174], [0.687, 1.315, 20.173]]}}, {"contact_face": "(101)", "contact_strains_percent": [6.8, -3.2], "area_angstrom2": 68.5, "formula": "Al32Ga32N71Ni43Ta26", "electron_barrier_eV": 1.48, "hole_barrier_eV": 2.7, "interface_energy_J_per_m2": 1.26, "rough_electron_barrier_at_the_opposite_face_eV": 1.45, "k_mesh": [4, 4, 1], "largest_force_eV_per_angstrom": 0.064, "relaxation_settled": true, "thickest_mixed_layer_angstrom": 0.0, "contact_atoms": 69, "contact_atoms_over_3.6_angstrom_from_the_semiconductors": 41, "structure_from_the_learned_potential": {"lattice_angstrom": [[6.291, 0.0, 0.0], [0.0, 10.896, 0.0], [2.485, 1.967, 34.917]], "species": ["Ta", "Ta", "Ta", "Ta", "Ta", "Ni", "Ni", "Ni", "Ni", "Ni", "Ni", "Ni", "Ni", "Ni", "Ni", "Ta", "Ta", "Ta", "Ta", "Ta", "N", "N", "Ta", "N", "N", "N", "N", "N", "N", "Ga", "Ga", "Ga", "Ga", "Ga", "N", "N", "N", "N", "N", "N", "N", "Ga", "Ga", "Ga", "Al", "Al", "Al", "Al", "Al", "Al", "Al", "Al", "N", "N", "N", "N", "N", "N", "N", "N", "Ga", "Ga", "Ga", "Ga", "Ga", "Ga", "Ga", "Ga", "N", "N", "N", "N", "N", "N", "N", "N", "Al", "Al", "Al", "Al", "Al", "Al", "Al", "Al", "N", "N", "N", "N", "N", "N", "N", "N", "Ga", "Ga", "Ga", "Ga", "Ga", "Ga", "Ga", "Ga", "N", "N", "N", "N", "N", "N", "N", "N", "Al", "Al", "Al", "Al", "Al", "Al", "Al", "Al", "N", "N", "N", "N", "N", "N", "N", "N", "Ga", "Ga", "Ga", "Ga", "Ga", "Ga", "Ga", "Ga", "N", "N", "N", "N", "N", "N", "N", "N", "Al", "Al", "Al", "Al", "Al", "Al", "Al", "Al", "N", "N", "N", "N", "N", "N", "N", "N", "Ni", "Ni", "Ni", "Ta", "Ta", "Ta", "Ta", "Ta", "Ni", "Ni", "Ni", "Ni", "Ni", "Ni", "Ni", "Ni", "Ni", "Ni", "Ta", "Ta", "Ta", "Ta", "Ta", "Ni", "Ni", "Ni", "Ni", "Ni", "Ni", "Ni", "Ni", "Ni", "Ni", "Ta", "Ta", "Ta", "Ta", "Ta", "Ni", "Ni", "Ni", "Ni", "Ni", "Ni", "Ni", "Ni", "Ni", "Ni"], "cartesian_positions_angstrom": [[3.356, 5.054, -13.748], [5.779, 2.667, -13.766], [2.061, 0.623, -13.79], [0.68, 7.148, -13.779], [4.526, 9.291, -13.797], [5.69, 4.964, -12.647], [2.991, 7.51, -13.043], [0.477, 9.469, -12.837], [4.439, 0.736, -12.851], [1.63, 3.16, -12.798], [3.928, 3.137, -12.273], [5.255, 7.35, -12.096], [1.695, 5.7, -12.028], [2.75, 9.914, -11.987], [0.54, 0.804, -11.841], [2.795, 1.313, -10.848], [4.246, 5.244, -10.548], [5.062, 9.809, -10.78], [1.681, 7.959, -10.743], [5.417, 2.376, -10.52], [3.419, 3.339, -9.949], [2.172, 5.99, -10.051], [1.515, 3.962, -10.437], [3.251, 9.002, -10.079], [1.033, 1.696, -9.972], [5.93, 4.186, -9.729], [4.503, 0.677, -9.808], [0.148, 8.822, -9.813], [1.547, 2.768, -7.279], [3.157, 9.088, -8.032], [1.454, 0.982, -7.982], [6.237, 3.736, -7.794], [0.033, 9.021, -7.887], [4.658, 0.844, -7.863], [3.025, 10.901, -7.332], [-0.02, 10.872, -7.306], [4.732, 2.676, -7.244], [3.215, 5.414, -7.254], [4.703, 8.178, -7.316], [6.328, 5.541, -7.24], [1.637, 8.123, -7.327], [1.665, 6.291, -7.926], [4.756, 6.38, -8.104], [3.189, 3.601, -7.849], [6.304, 5.487, -5.352], [1.6, 8.157, -5.395], [-0.007, -0.013, -5.382], [1.568, 2.734, -5.356], [3.174, 5.447, -5.357], [4.713, 8.168, -5.401], [3.104, 10.887, -5.395], [4.72, 2.708, -5.336], [4.726, 6.368, -4.804], [0.012, 9.066, -4.847], [4.698, 0.885, -4.835], [-0.005, 3.644, -4.822], [1.599, 6.356, -4.808], [3.147, 9.084, -4.829], [1.552, 0.914, -4.825], [3.148, 3.623, -4.813], [4.718, 6.356, -2.846], [0.0, 9.08, -2.846], [4.718, 0.908, -2.846], [0.0, 3.632, -2.846], [1.573, 6.356, -2.846], [3.145, 9.08, -2.846], [1.573, 0.908, -2.846], [3.145, 3.632, -2.846], [6.291, 5.448, -2.178], [1.573, 8.172, -2.178], [0.0, 0.0, -2.178], [1.573, 2.724, -2.178], [3.145, 5.448, -2.178], [4.718, 8.172, -2.178], [3.145, 10.896, -2.178], [4.718, 2.724, -2.178], [6.291, 5.448, -0.286], [1.573, 8.172, -0.286], [0.0, 0.0, -0.286], [1.573, 2.724, -0.286], [3.145, 5.448, -0.286], [4.718, 8.172, -0.286], [3.145, 10.896, -0.286], [4.718, 2.724, -0.286], [4.718, 6.356, 0.286], [0.0, 9.08, 0.286], [4.718, 0.908, 0.286], [0.0, 3.632, 0.286], [1.573, 6.356, 0.286], [3.145, 9.08, 0.286], [1.573, 0.908, 0.286], [3.145, 3.632, 0.286], [4.718, 6.356, 2.252], [0.0, 9.08, 2.252], [4.718, 0.908, 2.252], [0.0, 3.632, 2.252], [1.573, 6.356, 2.252], [3.145, 9.08, 2.252], [1.573, 0.908, 2.252], [3.145, 3.632, 2.252], [6.291, 5.448, 2.919], [1.573, 8.172, 2.919], [0.0, 0.0, 2.919], [1.573, 2.724, 2.919], [3.145, 5.448, 2.919], [4.718, 8.172, 2.919], [3.145, 10.896, 2.919], [4.718, 2.724, 2.919], [6.295, 5.446, 4.801], [1.566, 8.175, 4.801], [-0.001, 0.003, 4.8], [1.579, 2.723, 4.798], [3.148, 5.451, 4.805], [4.714, 8.17, 4.81], [3.145, 10.896, 4.809], [4.727, 2.724, 4.808], [4.725, 6.347, 5.396], [-0.005, 9.088, 5.391], [4.721, 0.908, 5.399], [0.016, 3.629, 5.399], [1.57, 6.358, 5.391], [3.134, 9.078, 5.389], [1.567, 0.911, 5.399], [3.148, 3.631, 5.389], [3.158, 3.638, 7.33], [6.268, 9.1, 7.337], [1.555, 6.362, 7.338], [1.563, 0.91, 7.346], [0.045, 3.629, 7.347], [3.11, 9.072, 7.337], [4.725, 0.916, 7.349], [4.737, 6.336, 7.349], [4.699, 8.171, 7.97], [3.136, 0.007, 7.994], [4.741, 2.752, 7.996], [3.129, 5.453, 8.006], [1.523, 8.172, 8.035], [0.022, 5.421, 8.059], [0.002, 0.011, 8.079], [1.619, 2.71, 8.079], [4.643, 8.142, 9.827], [3.167, 10.887, 9.849], [4.781, 2.764, 9.85], [3.141, 5.501, 9.864], [1.487, 8.207, 9.918], [0.03, 5.391, 9.96], [1.693, 2.705, 9.957], [6.239, 0.024, 9.98], [3.085, 9.082, 10.347], [4.736, 6.326, 10.353], [4.672, 0.975, 10.417], [1.571, 6.37, 10.559], [3.235, 3.71, 10.57], [0.102, 3.528, 10.558], [6.151, 9.096, 10.559], [1.577, 0.862, 10.662], [4.081, 1.806, 12.078], [5.154, 6.487, 12.175], [3.021, 8.841, 12.222], [0.111, 2.654, 12.518], [5.452, 8.913, 12.546], [3.702, 4.301, 12.586], [1.366, 6.662, 12.615], [2.178, 0.231, 12.617], [4.956, 0.237, 13.545], [6.097, 4.783, 13.602], [2.323, 2.572, 13.681], [1.168, 9.149, 13.809], [3.541, 6.963, 13.783], [2.115, 5.0, 14.414], [4.71, 2.758, 14.364], [5.932, 7.197, 14.478], [3.482, 9.346, 14.571], [0.802, 0.763, 14.58], [0.647, 3.169, 15.492], [5.722, 9.663, 15.513], [3.228, 0.868, 15.394], [4.458, 5.263, 15.446], [1.93, 7.454, 15.544], [5.453, 1.304, 16.462], [4.3, 7.685, 16.405], [1.74, 9.921, 16.415], [3.041, 3.303, 16.279], [0.457, 5.609, 16.458], [4.05, 10.172, 17.312], [2.837, 5.742, 17.294], [0.274, 8.054, 17.448], [1.533, 1.453, 17.253], [5.269, 3.745, 17.442], [1.349, 3.897, 18.282], [0.044, 10.502, 18.302], [3.819, 1.77, 18.268], [5.097, 6.139, 18.346], [2.623, 8.24, 18.291], [6.174, 2.039, 19.228], [4.866, 8.617, 19.291], [2.371, 10.711, 19.154], [3.607, 4.235, 19.299], [1.184, 6.321, 19.224], [4.636, 0.199, 20.154], [3.471, 6.686, 20.263], [0.927, 8.806, 20.075], [2.238, 2.218, 20.157], [5.929, 4.503, 20.162]]}, "structure_relaxed_in_r2scan": {"lattice_angstrom": [[6.291, 0.0, 0.0], [0.0, 10.896, 0.0], [2.452, 1.914, 34.925]], "species": ["Ta", "Ta", "Ta", "Ta", "Ta", "Ni", "Ni", "Ni", "Ni", "Ni", "Ni", "Ni", "Ni", "Ni", "Ni", "Ta", "Ta", "Ta", "Ta", "Ta", "N", "N", "Ta", "N", "N", "N", "N", "N", "N", "Ga", "Ga", "Ga", "Ga", "Ga", "N", "N", "N", "N", "N", "N", "N", "Ga", "Ga", "Ga", "Al", "Al", "Al", "Al", "Al", "Al", "Al", "Al", "N", "N", "N", "N", "N", "N", "N", "N", "Ga", "Ga", "Ga", "Ga", "Ga", "Ga", "Ga", "Ga", "N", "N", "N", "N", "N", "N", "N", "N", "Al", "Al", "Al", "Al", "Al", "Al", "Al", "Al", "N", "N", "N", "N", "N", "N", "N", "N", "Ga", "Ga", "Ga", "Ga", "Ga", "Ga", "Ga", "Ga", "N", "N", "N", "N", "N", "N", "N", "N", "Al", "Al", "Al", "Al", "Al", "Al", "Al", "Al", "N", "N", "N", "N", "N", "N", "N", "N", "Ga", "Ga", "Ga", "Ga", "Ga", "Ga", "Ga", "Ga", "N", "N", "N", "N", "N", "N", "N", "N", "Al", "Al", "Al", "Al", "Al", "Al", "Al", "Al", "N", "N", "N", "N", "N", "N", "N", "N", "Ni", "Ni", "Ni", "Ta", "Ta", "Ta", "Ta", "Ta", "Ni", "Ni", "Ni", "Ni", "Ni", "Ni", "Ni", "Ni", "Ni", "Ni", "Ta", "Ta", "Ta", "Ta", "Ta", "Ni", "Ni", "Ni", "Ni", "Ni", "Ni", "Ni", "Ni", "Ni", "Ni", "Ta", "Ta", "Ta", "Ta", "Ta", "Ni", "Ni", "Ni", "Ni", "Ni", "Ni", "Ni", "Ni", "Ni", "Ni"], "cartesian_positions_angstrom": [[3.342, 5.1, -13.708], [5.797, 2.659, -13.805], [2.1, 0.641, -13.781], [0.717, 7.13, -13.793], [4.56, 9.301, -13.78], [5.693, 4.923, -12.715], [2.989, 7.551, -13.022], [0.518, 9.432, -12.828], [4.457, 0.748, -12.889], [1.567, 3.229, -12.737], [3.888, 3.1, -12.371], [5.272, 7.28, -12.135], [1.695, 5.747, -11.967], [2.785, 9.946, -11.993], [0.57, 0.819, -11.881], [2.825, 1.37, -10.848], [4.228, 5.281, -10.549], [5.024, 9.848, -10.768], [1.658, 8.015, -10.745], [5.444, 2.422, -10.623], [3.41, 3.376, -9.894], [2.218, 6.024, -10.008], [1.519, 3.961, -10.452], [3.22, 9.048, -10.053], [1.052, 1.66, -9.967], [5.917, 4.186, -9.723], [4.555, 0.723, -9.818], [0.081, 8.793, -9.812], [1.544, 2.77, -7.276], [3.148, 9.092, -8.036], [1.448, 0.985, -8.011], [6.233, 3.741, -7.813], [0.017, 9.012, -7.903], [4.664, 0.856, -7.882], [3.028, 10.911, -7.328], [-0.024, 10.866, -7.3], [4.737, 2.675, -7.228], [3.211, 5.409, -7.234], [4.688, 8.182, -7.3], [6.336, 5.543, -7.23], [1.628, 8.125, -7.32], [1.672, 6.285, -7.962], [4.756, 6.375, -8.12], [3.194, 3.602, -7.864], [6.305, 5.489, -5.363], [1.595, 8.156, -5.404], [-0.007, -0.014, -5.392], [1.565, 2.736, -5.371], [3.172, 5.447, -5.365], [4.708, 8.166, -5.409], [3.104, 10.891, -5.407], [4.72, 2.708, -5.342], [4.726, 6.368, -4.79], [0.009, 9.067, -4.831], [4.7, 0.885, -4.818], [-0.005, 3.648, -4.806], [1.599, 6.36, -4.793], [3.143, 9.087, -4.817], [1.552, 0.917, -4.814], [3.147, 3.623, -4.797], [4.718, 6.356, -2.846], [0.0, 9.08, -2.846], [4.718, 0.908, -2.846], [0.0, 3.632, -2.846], [1.573, 6.356, -2.846], [3.145, 9.08, -2.846], [1.573, 0.908, -2.846], [3.145, 3.632, -2.846], [6.291, 5.448, -2.178], [1.573, 8.172, -2.178], [0.0, 0.0, -2.178], [1.573, 2.724, -2.178], [3.145, 5.448, -2.178], [4.718, 8.172, -2.178], [3.145, 10.896, -2.178], [4.718, 2.724, -2.178], [6.291, 5.448, -0.286], [1.573, 8.172, -0.286], [0.0, 0.0, -0.286], [1.573, 2.724, -0.286], [3.145, 5.448, -0.286], [4.718, 8.172, -0.286], [3.145, 10.896, -0.286], [4.718, 2.724, -0.286], [4.718, 6.356, 0.286], [0.0, 9.08, 0.286], [4.718, 0.908, 0.286], [0.0, 3.632, 0.286], [1.573, 6.356, 0.286], [3.145, 9.08, 0.286], [1.573, 0.908, 0.286], [3.145, 3.632, 0.286], [4.718, 6.356, 2.252], [0.0, 9.08, 2.252], [4.718, 0.908, 2.252], [0.0, 3.632, 2.252], [1.573, 6.356, 2.252], [3.145, 9.08, 2.252], [1.573, 0.908, 2.252], [3.145, 3.632, 2.252], [6.291, 5.448, 2.919], [1.573, 8.172, 2.919], [0.0, 0.0, 2.919], [1.573, 2.724, 2.919], [3.145, 5.448, 2.919], [4.718, 8.172, 2.919], [3.145, 10.896, 2.919], [4.718, 2.724, 2.919], [6.295, 5.449, 4.812], [1.564, 8.179, 4.808], [-0.002, 0.009, 4.808], [1.58, 2.728, 4.809], [3.148, 5.456, 4.814], [4.712, 8.175, 4.82], [3.145, 10.901, 4.818], [4.727, 2.73, 4.817], [4.726, 6.353, 5.389], [-0.005, 9.096, 5.381], [4.722, 0.918, 5.394], [0.017, 3.633, 5.395], [1.571, 6.365, 5.384], [3.132, 9.085, 5.38], [1.568, 0.917, 5.39], [3.15, 3.638, 5.388], [3.165, 3.65, 7.346], [6.268, 9.109, 7.341], [1.558, 6.371, 7.344], [1.566, 0.915, 7.349], [0.049, 3.63, 7.36], [3.105, 9.079, 7.343], [4.728, 0.93, 7.36], [4.74, 6.342, 7.358], [4.697, 8.18, 7.942], [3.142, 0.014, 7.971], [4.745, 2.76, 8.004], [3.132, 5.469, 7.994], [1.52, 8.18, 8.021], [0.027, 5.425, 8.036], [0.002, 0.02, 8.059], [1.625, 2.714, 8.059], [4.636, 8.155, 9.816], [3.172, 10.886, 9.845], [4.772, 2.771, 9.891], [3.147, 5.526, 9.878], [1.475, 8.219, 9.934], [0.033, 5.405, 9.959], [1.713, 2.699, 9.958], [6.238, 0.036, 9.983], [3.081, 9.088, 10.316], [4.754, 6.355, 10.316], [4.666, 0.983, 10.414], [1.566, 6.385, 10.546], [3.228, 3.744, 10.533], [0.121, 3.541, 10.537], [6.135, 9.111, 10.529], [1.59, 0.845, 10.628], [4.205, 1.705, 12.175], [5.137, 6.462, 12.169], [3.013, 8.786, 12.198], [0.152, 2.804, 12.501], [5.476, 8.883, 12.51], [3.697, 4.189, 12.573], [1.337, 6.663, 12.608], [2.17, 0.207, 12.585], [5.004, 0.155, 13.631], [6.047, 4.821, 13.661], [2.346, 2.481, 13.676], [1.165, 9.131, 13.798], [3.518, 6.896, 13.762], [2.112, 4.904, 14.352], [4.712, 2.728, 14.436], [5.906, 7.211, 14.526], [3.487, 9.291, 14.551], [0.826, 0.705, 14.558], [0.648, 3.09, 15.491], [5.707, 9.592, 15.537], [3.224, 0.812, 15.419], [4.403, 5.231, 15.477], [1.924, 7.386, 15.53], [5.461, 1.213, 16.432], [4.258, 7.663, 16.443], [1.735, 9.862, 16.409], [2.992, 3.297, 16.306], [0.446, 5.524, 16.396], [4.037, 10.129, 17.333], [2.791, 5.73, 17.352], [0.275, 7.947, 17.396], [1.536, 1.387, 17.265], [5.266, 3.646, 17.381], [1.329, 3.859, 18.284], [0.048, 10.446, 18.318], [3.826, 1.714, 18.278], [5.108, 6.081, 18.349], [2.596, 8.22, 18.305], [6.176, 2.003, 19.243], [4.862, 8.565, 19.266], [2.358, 10.683, 19.187], [3.601, 4.162, 19.243], [1.145, 6.331, 19.301], [4.643, 0.148, 20.153], [3.483, 6.582, 20.194], [0.91, 8.768, 20.109], [2.264, 2.16, 20.188], [5.906, 4.449, 20.122]]}}], "notes_on_the_results": {"notes": ["in cells 1 and 2 the two interfaces together hold much more N than the semiconductor's formula gives, as the search could add and remove atoms; a real contact with less N to draw on could have another barrier", "the search could add or remove atoms at the chemical potentials given, as if from a reservoir, and the interface energy includes what that gained; had the two crystals been their only source, with pure elements left over or the alloy's proportions shifted, the same cells would give 1.92 J/m², or less if those elements reacted in turn"]}, "run_times": ["structure search with the learned potential PET-MAD, 2 runs (204 to 206 atoms): 1,039 to 1,334 s each on 16 vCPUs (AMD EPYC).", "r²SCAN relaxation in our DFT code, 2 runs (204 to 206 atoms): 369 to 392 s each on 16 vCPUs (AMD EPYC).", "r²SCAN single point in our DFT code (206 atoms): 2,287 s on 16 vCPUs (AMD EPYC).", "r²SCAN single point in our DFT code (204 atoms): 348 s on 16 vCPUs (AMD EPYC)."]}